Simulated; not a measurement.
{"formula": "CrPSe4", "space_group": "C2/m", "property": "lattice thermal conductivity", "of": {"temperature_K": 300}, "method": {"name": "the phonons' Boltzmann equation with three-phonon, four-phonon and isotope scattering but none by spins, and wave-like tunnelling between branches, on forces from r²SCAN+rVV10", "program": "The DFT code, phono3py 4.13 and FourPhonon 1.3, with our own scripts for the force constants", "known_error": "In our test of r²SCAN+rVV10 near 300 K on 14 crystals of layers or chains, and none of molecules, it was typically a factor of 1.4 from the measured value, and mostly too high. None of those was a metal or a magnet, or held hydrogen."}, "notes": ["The crystal is taken as perfectly ordered, and any mixing of its elements on one kind of site, as in a solid solution, would usually lower the conductivity, and greatly if their masses differ widely.", "The conductivity is a mean over directions, for the perfect lattice as it is at 0 K, whether or not that survives to this temperature.", "The force constants were fitted to the forces in 58 randomly displaced supercells, with Born charges found by perturbation theory with PBEsol+U, on the crystal as relaxed in that, with a U of 2.8 eV on Cr.", "Across weak bonds the value is the least sure: in three layered crystals, other random supercells moved it by 11 to 24%, and the ratio of the best direction to the worst by up to 37%.", "The forces are those of the antiferromagnetic state that was calculated, at 0 K. Heat that the spins carry is left out, and so is their scattering of phonons. That scattering would lower the lattice's part, above all where the spins are disordered. In our test at 300 K, MnF₂, MnO and MnTe, and NiO and Fe₂O₃ with a U, came out at 0.7 to 1.4 times their measured conductivities, but Cr₂O₃ at 3.4 times.", "The strongest bonds set the cubic forces' share, which says little of a loosely held atom.", "The carriers' medians are weighted by the heat that each mode carries, and that of the free path needn't be the product of the other two. These medians follow whichever modes still carry the heat, so more scattering can raise them.", "The carriers' speed along a direction is only its part that way, and the figures that name no direction are of the mean.", "Branches are counted from the lowest at each wavevector.", "The phonons' mesh has 810 wavevectors, and a listed mode's share of the heat is that of all its equivalent wavevectors together. The modes nearest Γ also stand for the longer waves that the mesh misses, so their shares, and those of the lowest frequencies, depend on the mesh.", "Tunnelling between branches is in the conductivity, and is left out of the shares of the heat and of the medians.", "The grains' walls are taken to scatter every phonon. The values by axis within one grain include tunnelling.", "An element's sites are numbered in the order in which the structure lists them.", "The heat capacity and the diffusivity too are the vibrations' alone.", "Wavevectors q are in the reciprocal axes of the conventional cell.", "The remaining notes are on the crystal's structure and ground state.", "Without a U, the gap in r²SCAN+rVV10 of a compound with moments on an open d shell can be several times too narrow.", "r²SCAN+rVV10 can choose the wrong magnetic order, or give one to a crystal that really has none."], "structure": {"cell": {"a": 11.559, "b": 7.596, "c": 6.42, "beta": 91.39}, "sites": [["Cr", "4g", 0, 0.2457, 0], ["P", "4i", 0.2046, 0, 0.8396], ["Se", "4i", 0.1255, 0, 0.1568], ["Se", "4i", 0.3989, 0, 0.8004], ["Se", "8j", 0.1345, 0.2401, 0.6979]], "relaxed_in": "r²SCAN+rVV10", "starting_structure": "a calculated one, made by putting other elements into a structure from the Materials Project or the Crystallography Open Database and relaxing it with the learned potential PET-OMat"}, "values": {"conductivity_W_per_m_K": 4.7, "conductivity_by_axis_W_per_m_K": {"a": 7.8, "b": 5.0, "c": 1.2}, "isotopically_pure_conductivity_W_per_m_K": 4.8, "conductivity_in_100_nm_grains_W_per_m_K": 2.7, "conductivity_by_axis_within_one_100_nm_grain_W_per_m_K": {"a": 4.5, "b": 2.9, "c": 0.62}, "frequency_below_which_heat_is_carried_in_100_nm_grains_cm-1": {"50%": 43, "90%": 118}, "percent_of_heat_by_the_lowest_three_branches_in_100_nm_grains": 69, "lattice_thermal_diffusivity_mm2_per_s": 2.9, "isochoric_heat_capacity_MJ_per_m3_K": 1.61, "heat_carriers": {"median_free_path_nm": 67, "median_speed_km_per_s": 2.0, "median_lifetime_ps": 31, "percent_of_heat_capacity_that_carries_half_the_heat": 1.1}, "heat_carriers_along_the_best_direction": {"median_speed_km_per_s": 1.9, "median_lifetime_ps": 30, "percent_of_heat_capacity_that_carries_half_the_heat": 0.74}, "heat_carriers_along_the_worst_direction": {"median_speed_km_per_s": 1.2, "median_lifetime_ps": 52, "percent_of_heat_capacity_that_carries_half_the_heat": 0.17}, "frequency_below_which_heat_is_carried_cm-1": {"50%": 36, "90%": 91}, "percent_of_heat_by_frequency_cm-1": {"0 to 20": 18, "20 to 40": 44, "40 to 60": 21, "60 to 80": 4, "80 to 100": 5, "100 to 120": 3, "120 to 140": 2, "over 140": 3}, "percent_of_heat_by_branch": {"1": 25, "2": 29, "3": 27, "4": 3, "5": 1, "6": 2, "7 to 36": 13}, "modes_that_carry_the_most_heat": [{"branch": 3, "at": "q = (1/5, 0, 0)", "equivalent_wavevectors": 2, "frequency_cm-1": 27, "speed_km_per_s": 4.5, "lifetime_ps": 100, "percent_of_heat": 3.5}, {"branch": 3, "at": "q = (0, 1/9, 0)", "equivalent_wavevectors": 2, "frequency_cm-1": 19, "speed_km_per_s": 3.7, "lifetime_ps": 150, "percent_of_heat": 2.7}, {"branch": 2, "at": "q = (1/5, 1/9, 0)", "equivalent_wavevectors": 4, "frequency_cm-1": 18, "speed_km_per_s": 2.5, "lifetime_ps": 140, "percent_of_heat": 2.3}, {"branch": 3, "at": "q = (1/5, 1/9, 0)", "equivalent_wavevectors": 4, "frequency_cm-1": 35, "speed_km_per_s": 4.3, "lifetime_ps": 38, "percent_of_heat": 1.8}, {"branch": 3, "at": "q = (0, 1/9, 1/9)", "equivalent_wavevectors": 4, "frequency_cm-1": 21, "speed_km_per_s": 3.2, "lifetime_ps": 70, "percent_of_heat": 1.8}, {"branch": 3, "at": "q = (1/5, 0, −1/9)", "equivalent_wavevectors": 2, "frequency_cm-1": 29, "speed_km_per_s": 4.1, "lifetime_ps": 74, "percent_of_heat": 1.7}, {"branch": 3, "at": "q = (1/5, 1/9, −1/9)", "equivalent_wavevectors": 4, "frequency_cm-1": 36, "speed_km_per_s": 4.1, "lifetime_ps": 38, "percent_of_heat": 1.5}, {"branch": 3, "at": "q = (1/5, 0, 1/9)", "equivalent_wavevectors": 2, "frequency_cm-1": 30, "speed_km_per_s": 4.2, "lifetime_ps": 53, "percent_of_heat": 1.2}], "heat_capacity_weighted_anharmonic_linewidth_percent_of_frequency": 0.88, "cubic_forces_at_classical_thermal_displacements_percent_of_harmonic": 17, "four_phonon_percent_of_heat_carrying_phonons_scattering": 7, "tunnelling_percent_of_conductivity": 2}, "ground_state": {"method": "r²SCAN+rVV10", "program": "dft", "energy_above_hull_meV_per_atom": 0, "magnetic_order": "antiferromagnetic"}, "notes_on_the_results": {"notes": ["The conductivity would be 9% higher without four-phonon scattering, and 3% lower in the relaxation-time approximation.", "Our own correction for the longest sound waves, which phono3py's mesh samples poorly, gives 11% of the conductivity.", "By the fitted force constants, the lowest optical mode at Γ is 50 cm⁻¹, with 96% of its kinetic energy on Se (86% on Se3); and the lowest mode of the waves that double the cell, at q = (0, 0, 1/2), is 23 cm⁻¹, moving the atoms mostly along b, with 80% of its kinetic energy on Se (43% on Se3 and 19% on Se1) and 13% on Cr. Under 40 cm⁻¹ the fit can be off by tens of cm⁻¹, and can hide a weak instability. A mode can be low because its atoms are heavy, so these shares needn't show which atom is held most loosely.", "A separate calculation of its harmonic spectrum, by frozen waves, found no imaginary mode at its own wavevectors."]}, "run_times": {"this_property": ["Drawing of randomly displaced supercells: 2 s on 4 vCPUs (AMD EPYC).", "r²SCAN+rVV10 single point, 62 runs (spin-polarised): from 49 s (72 atoms, 6 k-points) to 2.8 min (120 atoms, 6 k-points) on 16 vCPUs (AMD EPYC), summing to 99 min.", "PBEsol+U single point (24 atoms, 18 k-points, spin-polarised): 21 s on 4 vCPUs (AMD EPYC).", "PBEsol+U single point (24 atoms, 128 k-points, spin-polarised): 39 s on 16 vCPUs (AMD EPYC).", "PBEsol+U relaxation, 2 runs (24 atoms, spin-polarised): 31 s (75 k-points, 2 steps) and 62 s (36 k-points, 10 steps) on 16 vCPUs (AMD EPYC).", "PBEsol+U single point with band energies, 2 runs (24 atoms, 75 k-points, spin-polarised): 33 s (bands at 18 k-points) and 82 s (bands at 105 k-points) on 16 vCPUs (AMD EPYC).", "PBEsol+U DFPT permittivity and Born charges with their ground state (24 atoms, 75 k-points, 245-point k-mesh for the density and further k-points of its own for the field's response, spin-polarised): 9.2 min on 32 vCPUs (Intel Xeon).", "phono3py and FourPhonon, phonon Boltzmann transport with three-phonon scattering and randomly sampled four-phonon processes, after a fit of force constants to given forces (12 atoms, 810 three-phonon q-points): 7.0 min on 16 vCPUs (AMD EPYC).", "Together these used 34 vCPU-hours."]}}